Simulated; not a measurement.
{"material": "amorphous Ga₀.₈B₀.₂O₁.₀₉N₀.₂₇ on 4H-SiC", "family": "amorphous insulators on GaN and silicon carbide", "design": {"channel": "4H-SiC", "host": "Ga", "guest": "B", "share": 0.2, "nitrogen": 0.2}, "what": "one periodic stack of amorphous Ga₀.₈B₀.₂O₁.₀₉N₀.₂₇ and 4H-SiC(0001), with two interfaces", "formula": "Ga40B10C120H24N16O63Si120", "method": "Quenched from the melt with the learned potential PET-MAD, and partly relaxed in r²SCAN with the channel's inner planes held. The barriers use this stack's line-up, HSE06 edges for the channel, and dielectric-dependent PBE0 edges for the vibrating glass. The channel is two mirrored halves, whose backs are capped with hydrogen and face each other across a gap.", "check_against_measurements": {"summary": "Barriers for holes were compared with 18 photoemission values from three groups, mostly of simple oxides on GaN. A change of insulator within one group's values was 0.63 eV off, against 1.03 eV for predicting no change, but among the metal oxides alone it was hardly better than predicting no change. Barriers for electrons failed the same check (1.6 eV off, no better than no change), and oxynitrides, the interface's own dipole and the other properties are unchecked.", "properties": {"barrier for holes": {"bar": "missed, with an error in a change of 0.63 eV, where 0.5 was allowed and predicting no change gives 1.03", "least_change_taken_as_resolved": "0.65 eV"}}, "failed": {"barrier for electrons": "an error in a change of 1.63 eV, against a bar of 0.50 and 1.60 for predicting no change"}}, "known_limit": "Against 12 measured cases on GaN and SiC, ten of this method's conduction edges were within about 0.8 eV, as often high as low. MgO's was about 3 eV too low, and that of an oxide of Al and Ti 1.5 eV too high. So a change in the barrier for electrons between insulators was no better than predicting none.", "caveats": ["By our own rule, a cell is partly crystallised if its cations' strongest Bragg peak is over half a perfect crystal's. Glassy ones have 0.15 to 0.4 of it, and some lie between.", "The hybrid's gaps of these glasses can miss those of real films by about 2 eV either way. Silica's is 9.9 eV against a measured 8.9 (Afanas'ev and Stesmans, 2000), and MgO's barriers on GaN are 2.3 eV for holes and 0.1 for electrons, against a measured 1.2 and 2.8 (Supardan and colleagues, 2019)."], "quench_ps": 14.1, "partly_crystallised": false, "strongest_bragg_peak_of_the_cations": 0.166, "barriers_ev": {"electrons": -0.376, "holes": 1.561}, "r2scan_gap_at_one_k_point_ev": 2.329, "largest_force_left_ev_angstrom": 0.089, "structure_from_learned_potential": {"lattice_angstrom": [[9.228, 5.328, 0.0], [-9.228, 5.328, 0.0], [0.0, 0.0, 45.923]], "sites_fractional": [["Si", 0.0022, 0.5118, 0.596], ["Si", 0.1676, 0.8419, 0.597], ["Si", 0.9976, 0.0021, 0.5966], ["Si", 0.1608, 0.3367, 0.5977], ["Si", 0.3347, 0.673, 0.5974], ["Si", 0.3376, 0.1724, 0.5977], ["Si", 0.4993, 0.5068, 0.5978], ["Si", 0.6681, 0.8403, 0.5957], ["Si", 0.4998, 0.0019, 0.5974], ["Si", 0.668, 0.3384, 0.5976], ["Si", 0.8295, 0.6704, 0.5962], ["Si", 0.8335, 0.1722, 0.5973], ["C", 0.1705, 0.6768, 0.5831], ["C", 0.3344, 0.0054, 0.5838], ["C", 0.1678, 0.1709, 0.5844], ["C", 0.3308, 0.5026, 0.584], ["C", 0.5006, 0.8373, 0.5828], ["C", 0.5006, 0.3395, 0.5839], ["C", 0.6648, 0.6712, 0.5831], ["C", 0.8337, 0.0058, 0.5827], ["C", 0.6657, 0.1699, 0.5838], ["C", 0.8319, 0.5052, 0.5827], ["C", 0.9986, 0.8358, 0.583], ["C", 0.9986, 0.3398, 0.583], ["Si", 0.1676, 0.6686, 0.542], ["Si", 0.3334, 0.0008, 0.5422], ["Si", 0.1672, 0.1678, 0.5425], ["Si", 0.3326, 0.5001, 0.5425], ["Si", 0.4999, 0.8339, 0.5419], ["Si", 0.4998, 0.3344, 0.5424], ["Si", 0.6661, 0.667, 0.5419], ["Si", 0.8333, 0.0012, 0.5419], ["Si", 0.6666, 0.1672, 0.5424], ["Si", 0.8328, 0.5006, 0.5419], ["Si", 0.9997, 0.8333, 0.5419], ["Si", 0.9997, 0.3343, 0.5421], ["C", 0.1667, 0.5, 0.5283], ["C", 0.3333, 0.8333, 0.5283], ["C", 0.1667, 1.0, 0.5283], ["C", 0.3333, 0.3333, 0.5283], ["C", 0.5, 0.6667, 0.5283], ["C", 0.5, 0.1667, 0.5283], ["C", 0.6667, 0.5, 0.5283], ["C", 0.8333, 0.8333, 0.5283], ["C", 0.6667, 1.0, 0.5283], ["C", 0.8333, 0.3333, 0.5283], ["C", 0.0, 0.6667, 0.5283], ["C", 0.0, 0.1667, 0.5283], ["Si", 0.1667, 0.5, 0.4871], ["Si", 0.3333, 0.8333, 0.4871], ["Si", 0.1667, 1.0, 0.4871], ["Si", 0.3333, 0.3333, 0.4871], ["Si", 0.5, 0.6667, 0.4871], ["Si", 0.5, 0.1667, 0.4871], ["Si", 0.6667, 0.5, 0.4871], ["Si", 0.8333, 0.8333, 0.4871], ["Si", 0.6667, 1.0, 0.4871], ["Si", 0.8333, 0.3333, 0.4871], ["Si", 0.0, 0.6667, 0.4871], ["Si", 0.0, 0.1667, 0.4871], ["C", 0.1667, 0.6667, 0.4733], ["C", 0.3333, 0.0, 0.4733], ["C", 0.1667, 0.1667, 0.4733], ["C", 0.3333, 0.5, 0.4733], ["C", 0.5, 0.8333, 0.4733], ["C", 0.5, 0.3333, 0.4733], ["C", 0.6667, 0.6667, 0.4733], ["C", 0.8333, 0.0, 0.4733], ["C", 0.6667, 0.1667, 0.4733], ["C", 0.8333, 0.5, 0.4733], ["C", 0.0, 0.8333, 0.4733], ["C", 0.0, 0.3333, 0.4733], ["Si", 0.1667, 0.6667, 0.4322], ["Si", 0.3333, 0.0, 0.4322], ["Si", 0.1667, 0.1667, 0.4322], ["Si", 0.3333, 0.5, 0.4322], ["Si", 0.5, 0.8333, 0.4322], ["Si", 0.5, 0.3333, 0.4322], ["Si", 0.6667, 0.6667, 0.4322], ["Si", 0.8333, 0.0, 0.4322], ["Si", 0.6667, 0.1667, 0.4322], ["Si", 0.8333, 0.5, 0.4322], ["Si", 0.0, 0.8333, 0.4322], ["Si", 0.0, 0.3333, 0.4322], ["C", 1.0, 0.5, 0.4187], ["C", 0.1667, 0.8333, 0.4187], ["C", 0.0, 0.0, 0.4187], ["C", 0.1667, 0.3333, 0.4187], ["C", 0.3333, 0.6667, 0.4187], ["C", 0.3333, 0.1667, 0.4187], ["C", 0.5, 0.5, 0.4187], ["C", 0.6667, 0.8333, 0.4187], ["C", 0.5, 1.0, 0.4187], ["C", 0.6667, 0.3333, 0.4187], ["C", 0.8333, 0.6667, 0.4187], ["C", 0.8333, 0.1667, 0.4187], ["Si", 1.0, 0.5, 0.3774], ["Si", 0.1667, 0.8333, 0.3774], ["Si", 0.0, 0.0, 0.3774], ["Si", 0.1667, 0.3333, 0.3774], ["Si", 0.3333, 0.6667, 0.3774], ["Si", 0.3333, 0.1667, 0.3774], ["Si", 0.5, 0.5, 0.3774], ["Si", 0.6667, 0.8333, 0.3774], ["Si", 0.5, 1.0, 0.3774], ["Si", 0.6667, 0.3333, 0.3774], ["Si", 0.8333, 0.6667, 0.3774], ["Si", 0.8333, 0.1667, 0.3774], ["C", 0.1667, 0.6667, 0.3637], ["C", 0.3333, 0.0, 0.3637], ["C", 0.1667, 0.1667, 0.3637], ["C", 0.3333, 0.5, 0.3637], ["C", 0.5, 0.8333, 0.3637], ["C", 0.5, 0.3333, 0.3637], ["C", 0.6667, 0.6667, 0.3637], ["C", 0.8333, 0.0, 0.3637], ["C", 0.6667, 0.1667, 0.3637], ["C", 0.8333, 0.5, 0.3637], ["C", 0.0, 0.8333, 0.3637], ["C", 0.0, 0.3333, 0.3637], ["H", 0.1667, 0.6667, 0.3404], ["H", 0.3333, 0.0, 0.3404], ["H", 0.1667, 0.1667, 0.3404], ["H", 0.3333, 0.5, 0.3404], ["H", 0.5, 0.8333, 0.3404], ["H", 0.5, 0.3333, 0.3404], ["H", 0.6667, 0.6667, 0.3404], ["H", 0.8333, 0.0, 0.3404], ["H", 0.6667, 0.1667, 0.3404], ["H", 0.8333, 0.5, 0.3404], ["H", 0.0, 0.8333, 0.3404], ["H", 0.0, 0.3333, 0.3404], ["Si", 0.0033, 0.5006, 0.0001], ["Si", 0.1708, 0.8354, 0.9993], ["Si", 0.0016, 0.9989, 0.9984], ["Si", 0.1684, 0.3319, 0.9992], ["Si", 0.3371, 0.6643, 0.0008], ["Si", 0.3366, 0.1681, 0.001], ["Si", 0.4986, 0.5039, 0.0], ["Si", 0.6709, 0.8366, 0.9992], ["Si", 0.5058, 0.0021, 0.9992], ["Si", 0.6711, 0.3384, 0.0015], ["Si", 0.8346, 0.6648, 0.0004], ["Si", 0.8396, 0.1714, 0.0004], ["C", 0.1711, 0.6689, 0.0131], ["C", 0.3386, 0.0019, 0.0132], ["C", 0.1675, 0.164, 0.013], ["C", 0.3326, 0.4976, 0.0147], ["C", 0.5034, 0.8355, 0.013], ["C", 0.5018, 0.3368, 0.0135], ["C", 0.6683, 0.668, 0.013], ["C", 0.8377, 0.0015, 0.0134], ["C", 0.6694, 0.1691, 0.0135], ["C", 0.8364, 0.5015, 0.0145], ["C", 0.0016, 0.8338, 0.013], ["C", 0.005, 0.3356, 0.014], ["Si", 0.1674, 0.667, 0.0545], ["Si", 0.3343, 0.0001, 0.0547], ["Si", 0.1661, 0.1658, 0.0546], ["Si", 0.3327, 0.4992, 0.0551], ["Si", 0.5008, 0.8342, 0.0545], ["Si", 0.5001, 0.3342, 0.0549], ["Si", 0.6669, 0.6671, 0.0545], ["Si", 0.8345, 0.0001, 0.0545], ["Si", 0.667, 0.1668, 0.0548], ["Si", 0.8339, 0.5002, 0.0552], ["Si", 0.0001, 0.8338, 0.0545], ["Si", 0.0012, 0.3339, 0.0548], ["C", 0.1667, 0.5, 0.0684], ["C", 0.3333, 0.8333, 0.0684], ["C", 0.1667, 1.0, 0.0684], ["C", 0.3333, 0.3333, 0.0684], ["C", 0.5, 0.6667, 0.0684], ["C", 0.5, 0.1667, 0.0684], ["C", 0.6667, 0.5, 0.0684], ["C", 0.8333, 0.8333, 0.0684], ["C", 0.6667, 1.0, 0.0684], ["C", 0.8333, 0.3333, 0.0684], ["C", 0.0, 0.6667, 0.0684], ["C", 0.0, 0.1667, 0.0684], ["Si", 0.1667, 0.5, 0.1097], ["Si", 0.3333, 0.8333, 0.1097], ["Si", 0.1667, 1.0, 0.1097], ["Si", 0.3333, 0.3333, 0.1097], ["Si", 0.5, 0.6667, 0.1097], ["Si", 0.5, 0.1667, 0.1097], ["Si", 0.6667, 0.5, 0.1097], ["Si", 0.8333, 0.8333, 0.1097], ["Si", 0.6667, 1.0, 0.1097], ["Si", 0.8333, 0.3333, 0.1097], ["Si", 0.0, 0.6667, 0.1097], ["Si", 0.0, 0.1667, 0.1097], ["C", 0.1667, 0.6667, 0.1234], ["C", 0.3333, 0.0, 0.1234], ["C", 0.1667, 0.1667, 0.1234], ["C", 0.3333, 0.5, 0.1234], ["C", 0.5, 0.8333, 0.1234], ["C", 0.5, 0.3333, 0.1234], ["C", 0.6667, 0.6667, 0.1234], ["C", 0.8333, 0.0, 0.1234], ["C", 0.6667, 0.1667, 0.1234], ["C", 0.8333, 0.5, 0.1234], ["C", 0.0, 0.8333, 0.1234], ["C", 0.0, 0.3333, 0.1234], ["Si", 0.1667, 0.6667, 0.1645], ["Si", 0.3333, 0.0, 0.1645], ["Si", 0.1667, 0.1667, 0.1645], ["Si", 0.3333, 0.5, 0.1645], ["Si", 0.5, 0.8333, 0.1645], ["Si", 0.5, 0.3333, 0.1645], ["Si", 0.6667, 0.6667, 0.1645], ["Si", 0.8333, 0.0, 0.1645], ["Si", 0.6667, 0.1667, 0.1645], ["Si", 0.8333, 0.5, 0.1645], ["Si", 0.0, 0.8333, 0.1645], ["Si", 0.0, 0.3333, 0.1645], ["C", 1.0, 0.5, 0.1781], ["C", 0.1667, 0.8333, 0.1781], ["C", 0.0, 0.0, 0.1781], ["C", 0.1667, 0.3333, 0.1781], ["C", 0.3333, 0.6667, 0.1781], ["C", 0.3333, 0.1667, 0.1781], ["C", 0.5, 0.5, 0.1781], ["C", 0.6667, 0.8333, 0.1781], ["C", 0.5, 1.0, 0.1781], ["C", 0.6667, 0.3333, 0.1781], ["C", 0.8333, 0.6667, 0.1781], ["C", 0.8333, 0.1667, 0.1781], ["Si", 1.0, 0.5, 0.2193], ["Si", 0.1667, 0.8333, 0.2193], ["Si", 0.0, 0.0, 0.2193], ["Si", 0.1667, 0.3333, 0.2193], ["Si", 0.3333, 0.6667, 0.2193], ["Si", 0.3333, 0.1667, 0.2193], ["Si", 0.5, 0.5, 0.2193], ["Si", 0.6667, 0.8333, 0.2193], ["Si", 0.5, 1.0, 0.2193], ["Si", 0.6667, 0.3333, 0.2193], ["Si", 0.8333, 0.6667, 0.2193], ["Si", 0.8333, 0.1667, 0.2193], ["C", 0.1667, 0.6667, 0.233], ["C", 0.3333, 0.0, 0.233], ["C", 0.1667, 0.1667, 0.233], ["C", 0.3333, 0.5, 0.233], ["C", 0.5, 0.8333, 0.233], ["C", 0.5, 0.3333, 0.233], ["C", 0.6667, 0.6667, 0.233], ["C", 0.8333, 0.0, 0.233], ["C", 0.6667, 0.1667, 0.233], ["C", 0.8333, 0.5, 0.233], ["C", 0.0, 0.8333, 0.233], ["C", 0.0, 0.3333, 0.233], ["H", 0.1667, 0.6667, 0.2563], ["H", 0.3333, 0.0, 0.2563], ["H", 0.1667, 0.1667, 0.2563], ["H", 0.3333, 0.5, 0.2563], ["H", 0.5, 0.8333, 0.2563], ["H", 0.5, 0.3333, 0.2563], ["H", 0.6667, 0.6667, 0.2563], ["H", 0.8333, 0.0, 0.2563], ["H", 0.6667, 0.1667, 0.2563], ["H", 0.8333, 0.5, 0.2563], ["H", 0.0, 0.8333, 0.2563], ["H", 0.0, 0.3333, 0.2563], ["O", 0.4309, 0.5324, 0.8028], ["O", 0.1981, 0.4323, 0.766], ["O", 0.7929, 0.3727, 0.9126], ["Ga", 0.4959, 0.0109, 0.7134], ["Ga", 0.8059, 0.9888, 0.8767], ["B", 0.8001, 0.8107, 0.7699], ["Ga", 0.489, 0.6879, 0.829], ["O", 0.4901, 0.1179, 0.9112], ["O", 0.2778, 0.2485, 0.7296], ["Ga", 0.6668, 0.6898, 0.6562], ["Ga", 0.2392, 0.3771, 0.8036], ["B", 0.4197, 0.5854, 0.9507], ["O", 0.7991, 0.1046, 0.8053], ["B", 0.0853, 0.3189, 0.751], ["N", 0.502, 0.5144, 0.6365], ["O", 0.4893, 0.9868, 0.6328], ["O", 0.1481, 0.6662, 0.7313], ["Ga", 0.5235, 0.3554, 0.6527], ["B", 0.1897, 0.9077, 0.8517], ["N", 0.3174, 0.934, 0.6931], ["O", 0.9113, 0.8997, 0.7873], ["O", 0.6803, 0.9798, 0.8488], ["N", 0.2742, 0.2127, 0.7928], ["N", 0.5717, 0.8561, 0.8041], ["N", 0.1456, 0.3394, 0.6363], ["Ga", 0.0954, 0.0493, 0.7773], ["O", 0.8423, 0.179, 0.633], ["O", 0.7835, 0.7608, 0.6906], ["O", 0.3908, 0.8005, 0.9089], ["O", 0.0563, 0.5697, 0.8543], ["O", 0.4136, 0.5914, 0.9213], ["O", 0.1915, 0.5677, 0.9043], ["Ga", 0.0677, 0.154, 0.655], ["O", 0.665, 0.3426, 0.633], ["B", 0.158, 0.5439, 0.84], ["B", 0.9165, 0.785, 0.6979], ["O", 0.1705, 0.8467, 0.9642], ["O", 0.4609, 0.594, 0.737], ["Ga", 0.5162, 0.1915, 0.948], ["Ga", 0.2715, 0.0115, 0.6618], ["N", 0.0264, 0.1585, 0.7553], ["O", 0.4391, 0.9925, 0.8011], ["Ga", 0.8252, 0.0122, 0.9463], ["Ga", 0.8648, 0.5028, 0.9414], ["O", 0.5512, 0.3878, 0.7627], ["Ga", 0.5665, 0.9064, 0.6567], ["N", 0.0022, 0.9966, 0.9571], ["O", 0.9603, 0.1306, 0.6898], ["O", 0.1755, 0.3203, 0.964], ["Ga", 0.9669, 0.3593, 0.6495], ["Ga", 0.9049, 0.2607, 0.8351], ["B", 0.3326, 0.6541, 0.9117], ["O", 0.7276, 0.6631, 0.7736], ["O", 0.1805, 0.1079, 0.6784], ["O", 0.9961, 0.4972, 0.9654], ["O", 0.6716, 0.8432, 0.632], ["Ga", 0.1758, 0.8612, 0.7222], ["N", 0.1199, 0.8355, 0.8249], ["O", 0.5138, 0.0208, 0.9624], ["O", 0.3456, 0.1753, 0.9642], ["Ga", 0.5284, 0.5447, 0.7698], ["Ga", 0.7698, 0.4917, 0.7739], ["O", 0.3553, 0.652, 0.9658], ["O", 0.2746, 0.4733, 0.6896], ["Ga", 0.3808, 0.1637, 0.8865], ["N", 0.544, 0.4099, 0.6916], ["O", 0.6768, 0.8484, 0.9638], ["O", 0.6694, 0.3483, 0.9652], ["Ga", 0.5989, 0.7829, 0.7189], ["O", 0.2554, 0.3171, 0.8438], ["Ga", 0.9779, 0.4971, 0.7193], ["Ga", 0.3215, 0.5096, 0.6515], ["Ga", 0.1084, 0.6712, 0.8917], ["Ga", 0.8226, 0.2421, 0.895], ["O", 0.3467, 0.675, 0.6329], ["O", 0.0121, 0.3495, 0.7313], ["O", 0.5115, 0.1706, 0.7335], ["N", 0.8209, 0.4809, 0.811], ["O", 0.977, 0.6748, 0.9181], ["O", 0.9803, 0.7072, 0.6876], ["Ga", 0.0882, 0.1071, 0.7148], ["Ga", 0.1509, 0.2525, 0.8774], ["O", 0.1742, 0.8534, 0.8787], ["Ga", 0.6323, 0.3634, 0.7211], ["O", 0.8949, 0.3663, 0.686], ["O", 0.3574, 0.1742, 0.6344], ["O", 0.3013, 0.6286, 0.8425], ["N", 0.9572, 0.1965, 0.8714], ["Ga", 0.9912, 0.6767, 0.6491], ["O", 0.0066, 0.892, 0.7178], ["N", 0.2451, 0.2029, 0.9046], ["O", 0.6438, 0.0462, 0.6862], ["O", 0.8071, 0.6136, 0.8591], ["O", 0.8252, 0.6772, 0.6328], ["O", 0.9929, 0.9967, 0.6317], ["O", 0.5106, 0.3037, 0.8554], ["O", 0.1584, 0.8505, 0.6337], ["Ga", 0.3091, 0.6628, 0.7474], ["O", 0.3202, 0.7545, 0.7838], ["O", 0.6136, 0.6657, 0.8524], ["O", 0.84, 0.8395, 0.875], ["N", 0.0069, 0.5294, 0.6326], ["O", 0.7312, 0.1221, 0.7382], ["O", 0.8429, 0.6578, 0.9644], ["O", 0.2891, 0.0583, 0.8519], ["B", 0.6834, 0.9806, 0.8198], ["Ga", 0.8233, 0.0707, 0.7636], ["Ga", 0.5385, 0.9632, 0.922], ["Ga", 0.006, 0.8164, 0.9453], ["B", 0.4524, 0.8744, 0.7954], ["Ga", 0.1863, 0.1787, 0.9433], ["O", 0.8439, 0.1709, 0.9654], ["Ga", 0.2408, 0.8877, 0.7922], ["Ga", 0.8292, 0.1834, 0.7036], ["O", 0.4696, 0.8402, 0.7327], ["O", 0.5481, 0.7499, 0.68], ["Ga", 0.3854, 0.4153, 0.7075], ["O", 0.772, 0.2842, 0.8568], ["O", 0.4864, 0.5185, 0.9644], ["N", 0.2123, 0.9735, 0.7589], ["O", 0.0909, 0.4157, 0.8221], ["B", 0.7488, 0.7085, 0.862], ["Ga", 0.3721, 0.1852, 0.7565], ["N", 0.8148, 0.4816, 0.7362], ["Ga", 0.7051, 0.4101, 0.8454], ["Ga", 0.9599, 0.6511, 0.83], ["O", 0.7466, 0.8701, 0.7493], ["N", 0.7369, 0.0391, 0.9114], ["Ga", 0.3551, 0.2252, 0.8293]]}, "structure_after_r2scan": {"lattice_angstrom": [[9.228, 5.328, 0.0], [-9.228, 5.328, 0.0], [0.0, 0.0, 45.923]], "sites_fractional": [["Si", 0.0009, 0.507, 0.5962], ["Si", 0.1653, 0.8378, 0.5965], ["Si", 0.9966, 0.9989, 0.5963], ["Si", 0.1596, 0.3324, 0.5976], ["Si", 0.3345, 0.6704, 0.5975], ["Si", 0.3361, 0.1683, 0.5972], ["Si", 0.4983, 0.5022, 0.5975], ["Si", 0.6672, 0.8372, 0.5957], ["Si", 0.4967, 0.9985, 0.5972], ["Si", 0.6671, 0.3351, 0.5974], ["Si", 0.8287, 0.6677, 0.5959], ["Si", 0.8318, 0.1684, 0.5972], ["C", 0.1695, 0.6729, 0.5833], ["C", 0.3322, 0.0019, 0.5833], ["C", 0.167, 0.1681, 0.5842], ["C", 0.3299, 0.5, 0.5842], ["C", 0.4997, 0.8347, 0.5828], ["C", 0.4997, 0.3361, 0.5836], ["C", 0.6638, 0.6681, 0.5831], ["C", 0.8325, 0.0026, 0.5827], ["C", 0.6641, 0.1666, 0.5839], ["C", 0.8316, 0.5024, 0.5828], ["C", 0.9972, 0.8328, 0.5827], ["C", 0.9978, 0.3364, 0.5829], ["Si", 0.1676, 0.668, 0.5421], ["Si", 0.333, 0.0002, 0.542], ["Si", 0.1671, 0.1672, 0.5424], ["Si", 0.3324, 0.4996, 0.5425], ["Si", 0.4999, 0.8336, 0.5419], ["Si", 0.4997, 0.3338, 0.5423], ["Si", 0.666, 0.6665, 0.5418], ["Si", 0.833, 0.0006, 0.5418], ["Si", 0.6662, 0.1665, 0.5424], ["Si", 0.8328, 0.5001, 0.5419], ["Si", 0.9994, 0.8328, 0.5418], ["Si", 0.9996, 0.3338, 0.5421], ["C", 0.1667, 0.5, 0.5283], ["C", 0.3333, 0.8333, 0.5283], ["C", 0.1667, 1.0, 0.5283], ["C", 0.3333, 0.3333, 0.5283], ["C", 0.5, 0.6667, 0.5283], ["C", 0.5, 0.1667, 0.5283], ["C", 0.6667, 0.5, 0.5283], ["C", 0.8333, 0.8333, 0.5283], ["C", 0.6667, 1.0, 0.5283], ["C", 0.8333, 0.3333, 0.5283], ["C", 0.0, 0.6667, 0.5283], ["C", 0.0, 0.1667, 0.5283], ["Si", 0.1667, 0.5, 0.4871], ["Si", 0.3333, 0.8333, 0.4871], ["Si", 0.1667, 1.0, 0.4871], ["Si", 0.3333, 0.3333, 0.4871], ["Si", 0.5, 0.6667, 0.4871], ["Si", 0.5, 0.1667, 0.4871], ["Si", 0.6667, 0.5, 0.4871], ["Si", 0.8333, 0.8333, 0.4871], ["Si", 0.6667, 1.0, 0.4871], ["Si", 0.8333, 0.3333, 0.4871], ["Si", 0.0, 0.6667, 0.4871], ["Si", 0.0, 0.1667, 0.4871], ["C", 0.1667, 0.6667, 0.4733], ["C", 0.3333, 0.0, 0.4733], ["C", 0.1667, 0.1667, 0.4733], ["C", 0.3333, 0.5, 0.4733], ["C", 0.5, 0.8333, 0.4733], ["C", 0.5, 0.3333, 0.4733], ["C", 0.6667, 0.6667, 0.4733], ["C", 0.8333, 0.0, 0.4733], ["C", 0.6667, 0.1667, 0.4733], ["C", 0.8333, 0.5, 0.4733], ["C", 0.0, 0.8333, 0.4733], ["C", 0.0, 0.3333, 0.4733], ["Si", 0.1667, 0.6667, 0.4322], ["Si", 0.3333, 0.0, 0.4322], ["Si", 0.1667, 0.1667, 0.4322], ["Si", 0.3333, 0.5, 0.4322], ["Si", 0.5, 0.8333, 0.4322], ["Si", 0.5, 0.3333, 0.4322], ["Si", 0.6667, 0.6667, 0.4322], ["Si", 0.8333, 0.0, 0.4322], ["Si", 0.6667, 0.1667, 0.4322], ["Si", 0.8333, 0.5, 0.4322], ["Si", 0.0, 0.8333, 0.4322], ["Si", 0.0, 0.3333, 0.4322], ["C", 1.0, 0.5, 0.4187], ["C", 0.1667, 0.8333, 0.4187], ["C", 0.0, 0.0, 0.4187], ["C", 0.1667, 0.3333, 0.4187], ["C", 0.3333, 0.6667, 0.4187], ["C", 0.3333, 0.1667, 0.4187], ["C", 0.5, 0.5, 0.4187], ["C", 0.6667, 0.8333, 0.4187], ["C", 0.5, 1.0, 0.4187], ["C", 0.6667, 0.3333, 0.4187], ["C", 0.8333, 0.6667, 0.4187], ["C", 0.8333, 0.1667, 0.4187], ["Si", 1.0, 0.5, 0.3774], ["Si", 0.1667, 0.8333, 0.3774], ["Si", 0.0, 0.0, 0.3774], ["Si", 0.1667, 0.3333, 0.3774], ["Si", 0.3333, 0.6667, 0.3774], ["Si", 0.3333, 0.1667, 0.3774], ["Si", 0.5, 0.5, 0.3774], ["Si", 0.6667, 0.8333, 0.3774], ["Si", 0.5, 1.0, 0.3774], ["Si", 0.6667, 0.3333, 0.3774], ["Si", 0.8333, 0.6667, 0.3774], ["Si", 0.8333, 0.1667, 0.3774], ["C", 0.1667, 0.6667, 0.3637], ["C", 0.3333, 0.0, 0.3637], ["C", 0.1667, 0.1667, 0.3637], ["C", 0.3333, 0.5, 0.3637], ["C", 0.5, 0.8333, 0.3637], ["C", 0.5, 0.3333, 0.3637], ["C", 0.6667, 0.6667, 0.3637], ["C", 0.8333, 0.0, 0.3637], ["C", 0.6667, 0.1667, 0.3637], ["C", 0.8333, 0.5, 0.3637], ["C", 0.0, 0.8333, 0.3637], ["C", 0.0, 0.3333, 0.3637], ["H", 0.1667, 0.6667, 0.3404], ["H", 0.3333, 0.0, 0.3404], ["H", 0.1667, 0.1667, 0.3404], ["H", 0.3333, 0.5, 0.3404], ["H", 0.5, 0.8333, 0.3404], ["H", 0.5, 0.3333, 0.3404], ["H", 0.6667, 0.6667, 0.3404], ["H", 0.8333, 0.0, 0.3404], ["H", 0.6667, 0.1667, 0.3404], ["H", 0.8333, 0.5, 0.3404], ["H", 0.0, 0.8333, 0.3404], ["H", 0.0, 0.3333, 0.3404], ["Si", 0.0015, 0.4972, 1.0], ["Si", 0.1685, 0.832, 0.9992], ["Si", 0.9992, 0.9945, 0.9985], ["Si", 0.167, 0.328, 0.9987], ["Si", 0.335, 0.661, 0.0008], ["Si", 0.3353, 0.1651, 0.0011], ["Si", 0.4975, 0.5013, 0.0001], ["Si", 0.668, 0.8326, 0.9995], ["Si", 0.5031, 0.9976, 0.9999], ["Si", 0.6695, 0.3349, 0.0011], ["Si", 0.8319, 0.6611, 0.0007], ["Si", 0.8375, 0.1679, 1.0], ["C", 0.1694, 0.666, 0.0129], ["C", 0.3364, 0.9987, 0.0132], ["C", 0.1661, 0.1609, 0.0129], ["C", 0.3307, 0.4943, 0.0146], ["C", 0.501, 0.8317, 0.0133], ["C", 0.5009, 0.3342, 0.0132], ["C", 0.6667, 0.6652, 0.0133], ["C", 0.8357, 0.9987, 0.0133], ["C", 0.6679, 0.1662, 0.0133], ["C", 0.8343, 0.4978, 0.0144], ["C", 0.9997, 0.8303, 0.0131], ["C", 0.0035, 0.3323, 0.0136], ["Si", 0.1672, 0.6665, 0.0544], ["Si", 0.3338, 0.9994, 0.0547], ["Si", 0.1659, 0.1652, 0.0545], ["Si", 0.3322, 0.4985, 0.055], ["Si", 0.5002, 0.8334, 0.0547], ["Si", 0.5001, 0.3339, 0.0548], ["Si", 0.6666, 0.6666, 0.0546], ["Si", 0.8343, 0.9996, 0.0545], ["Si", 0.6669, 0.1666, 0.0547], ["Si", 0.8333, 0.4994, 0.0551], ["Si", 0.9997, 0.8332, 0.0545], ["Si", 0.0011, 0.3333, 0.0545], ["C", 0.1667, 0.5, 0.0684], ["C", 0.3333, 0.8333, 0.0684], ["C", 0.1667, 1.0, 0.0684], ["C", 0.3333, 0.3333, 0.0684], ["C", 0.5, 0.6667, 0.0684], ["C", 0.5, 0.1667, 0.0684], ["C", 0.6667, 0.5, 0.0684], ["C", 0.8333, 0.8333, 0.0684], ["C", 0.6667, 1.0, 0.0684], ["C", 0.8333, 0.3333, 0.0684], ["C", 0.0, 0.6667, 0.0684], ["C", 0.0, 0.1667, 0.0684], ["Si", 0.1667, 0.5, 0.1097], ["Si", 0.3333, 0.8333, 0.1097], ["Si", 0.1667, 1.0, 0.1097], ["Si", 0.3333, 0.3333, 0.1097], ["Si", 0.5, 0.6667, 0.1097], ["Si", 0.5, 0.1667, 0.1097], ["Si", 0.6667, 0.5, 0.1097], ["Si", 0.8333, 0.8333, 0.1097], ["Si", 0.6667, 1.0, 0.1097], ["Si", 0.8333, 0.3333, 0.1097], ["Si", 0.0, 0.6667, 0.1097], ["Si", 0.0, 0.1667, 0.1097], ["C", 0.1667, 0.6667, 0.1234], ["C", 0.3333, 0.0, 0.1234], ["C", 0.1667, 0.1667, 0.1234], ["C", 0.3333, 0.5, 0.1234], ["C", 0.5, 0.8333, 0.1234], ["C", 0.5, 0.3333, 0.1234], ["C", 0.6667, 0.6667, 0.1234], ["C", 0.8333, 0.0, 0.1234], ["C", 0.6667, 0.1667, 0.1234], ["C", 0.8333, 0.5, 0.1234], ["C", 0.0, 0.8333, 0.1234], ["C", 0.0, 0.3333, 0.1234], ["Si", 0.1667, 0.6667, 0.1645], ["Si", 0.3333, 0.0, 0.1645], ["Si", 0.1667, 0.1667, 0.1645], ["Si", 0.3333, 0.5, 0.1645], ["Si", 0.5, 0.8333, 0.1645], ["Si", 0.5, 0.3333, 0.1645], ["Si", 0.6667, 0.6667, 0.1645], ["Si", 0.8333, 0.0, 0.1645], ["Si", 0.6667, 0.1667, 0.1645], ["Si", 0.8333, 0.5, 0.1645], ["Si", 0.0, 0.8333, 0.1645], ["Si", 0.0, 0.3333, 0.1645], ["C", 1.0, 0.5, 0.1781], ["C", 0.1667, 0.8333, 0.1781], ["C", 0.0, 0.0, 0.1781], ["C", 0.1667, 0.3333, 0.1781], ["C", 0.3333, 0.6667, 0.1781], ["C", 0.3333, 0.1667, 0.1781], ["C", 0.5, 0.5, 0.1781], ["C", 0.6667, 0.8333, 0.1781], ["C", 0.5, 1.0, 0.1781], ["C", 0.6667, 0.3333, 0.1781], ["C", 0.8333, 0.6667, 0.1781], ["C", 0.8333, 0.1667, 0.1781], ["Si", 1.0, 0.5, 0.2193], ["Si", 0.1667, 0.8333, 0.2193], ["Si", 0.0, 0.0, 0.2193], ["Si", 0.1667, 0.3333, 0.2193], ["Si", 0.3333, 0.6667, 0.2193], ["Si", 0.3333, 0.1667, 0.2193], ["Si", 0.5, 0.5, 0.2193], ["Si", 0.6667, 0.8333, 0.2193], ["Si", 0.5, 1.0, 0.2193], ["Si", 0.6667, 0.3333, 0.2193], ["Si", 0.8333, 0.6667, 0.2193], ["Si", 0.8333, 0.1667, 0.2193], ["C", 0.1667, 0.6667, 0.233], ["C", 0.3333, 0.0, 0.233], ["C", 0.1667, 0.1667, 0.233], ["C", 0.3333, 0.5, 0.233], ["C", 0.5, 0.8333, 0.233], ["C", 0.5, 0.3333, 0.233], ["C", 0.6667, 0.6667, 0.233], ["C", 0.8333, 0.0, 0.233], ["C", 0.6667, 0.1667, 0.233], ["C", 0.8333, 0.5, 0.233], ["C", 0.0, 0.8333, 0.233], ["C", 0.0, 0.3333, 0.233], ["H", 0.1667, 0.6667, 0.2563], ["H", 0.3333, 0.0, 0.2563], ["H", 0.1667, 0.1667, 0.2563], ["H", 0.3333, 0.5, 0.2563], ["H", 0.5, 0.8333, 0.2563], ["H", 0.5, 0.3333, 0.2563], ["H", 0.6667, 0.6667, 0.2563], ["H", 0.8333, 0.0, 0.2563], ["H", 0.6667, 0.1667, 0.2563], ["H", 0.8333, 0.5, 0.2563], ["H", 0.0, 0.8333, 0.2563], ["H", 0.0, 0.3333, 0.2563], ["O", 0.4201, 0.4881, 0.8044], ["O", 0.1862, 0.3866, 0.7686], ["O", 0.8092, 0.3665, 0.9106], ["Ga", 0.4886, 0.9861, 0.712], ["Ga", 0.788, 0.9554, 0.878], ["B", 0.788, 0.7755, 0.77], ["Ga", 0.4736, 0.6446, 0.8301], ["O", 0.4894, 0.1051, 0.9115], ["O", 0.2684, 0.2213, 0.7293], ["Ga", 0.6627, 0.6806, 0.6552], ["Ga", 0.2262, 0.3339, 0.8047], ["B", 0.4154, 0.5781, 0.9509], ["O", 0.785, 0.0637, 0.8044], ["B", 0.0763, 0.2809, 0.7526], ["N", 0.4999, 0.5052, 0.6363], ["O", 0.4763, 0.9765, 0.6325], ["O", 0.1428, 0.6361, 0.7288], ["Ga", 0.5211, 0.3463, 0.6522], ["B", 0.1824, 0.8735, 0.8508], ["N", 0.3105, 0.9088, 0.6911], ["O", 0.9054, 0.8546, 0.7866], ["O", 0.6704, 0.9485, 0.8486], ["N", 0.2668, 0.1705, 0.7918], ["N", 0.5587, 0.8122, 0.805], ["N", 0.1461, 0.3326, 0.6363], ["Ga", 0.0855, 0.0084, 0.776], ["O", 0.842, 0.1748, 0.6326], ["O", 0.7695, 0.7399, 0.6916], ["O", 0.3822, 0.7881, 0.9088], ["O", 0.0425, 0.5359, 0.8543], ["O", 0.406, 0.5807, 0.9215], ["O", 0.1816, 0.5523, 0.9053], ["Ga", 0.0724, 0.1463, 0.6548], ["O", 0.6651, 0.3389, 0.6327], ["B", 0.1414, 0.5035, 0.8407], ["B", 0.9058, 0.7675, 0.6981], ["O", 0.1663, 0.8427, 0.964], ["O", 0.448, 0.5686, 0.7371], ["Ga", 0.5104, 0.1796, 0.9481], ["Ga", 0.2735, 0.9997, 0.6605], ["N", 0.0151, 0.1195, 0.7551], ["O", 0.4343, 0.9539, 0.7991], ["Ga", 0.8221, 0.0036, 0.9467], ["Ga", 0.8564, 0.4864, 0.9416], ["O", 0.5389, 0.3588, 0.7613], ["Ga", 0.5339, 0.8712, 0.6551], ["N", 0.9976, 0.9882, 0.9571], ["O", 0.9549, 0.1076, 0.6886], ["O", 0.1742, 0.3121, 0.9635], ["Ga", 0.9687, 0.3511, 0.6497], ["Ga", 0.8875, 0.2185, 0.8351], ["B", 0.3226, 0.6414, 0.912], ["O", 0.7086, 0.6279, 0.7732], ["O", 0.1796, 0.0917, 0.6781], ["O", 0.9933, 0.4922, 0.9653], ["O", 0.6653, 0.8344, 0.6319], ["Ga", 0.1649, 0.8308, 0.7197], ["N", 0.1178, 0.8033, 0.8235], ["O", 0.5086, 0.0116, 0.9629], ["O", 0.344, 0.1695, 0.9642], ["Ga", 0.5089, 0.5107, 0.7699], ["Ga", 0.7553, 0.4635, 0.7737], ["O", 0.3535, 0.6479, 0.9657], ["O", 0.2686, 0.4519, 0.6896], ["Ga", 0.3747, 0.1387, 0.886], ["N", 0.5364, 0.3886, 0.6916], ["O", 0.6714, 0.8423, 0.9641], ["O", 0.6671, 0.3402, 0.9641], ["Ga", 0.5957, 0.7555, 0.7178], ["O", 0.2323, 0.2599, 0.8427], ["Ga", 0.9694, 0.4595, 0.7211], ["Ga", 0.3226, 0.5013, 0.6519], ["Ga", 0.0836, 0.6385, 0.8918], ["Ga", 0.8134, 0.2173, 0.8946], ["O", 0.3513, 0.6729, 0.6336], ["O", 0.0088, 0.3185, 0.7328], ["O", 0.5044, 0.1447, 0.7321], ["N", 0.8092, 0.453, 0.8106], ["O", 0.9639, 0.6585, 0.9187], ["O", 0.9716, 0.6939, 0.6871], ["Ga", 0.079, 0.0827, 0.7143], ["Ga", 0.1339, 0.2105, 0.8769], ["O", 0.1488, 0.8184, 0.8777], ["Ga", 0.6248, 0.3404, 0.7208], ["O", 0.8914, 0.3409, 0.6864], ["O", 0.356, 0.168, 0.6338], ["O", 0.2856, 0.5841, 0.843], ["N", 0.9425, 0.161, 0.8716], ["Ga", 0.988, 0.6682, 0.6486], ["O", 0.9971, 0.8732, 0.7176], ["N", 0.236, 0.1737, 0.9044], ["O", 0.6291, 0.0198, 0.6834], ["O", 0.7993, 0.5855, 0.859], ["O", 0.8236, 0.6724, 0.6326], ["O", 0.9918, 0.9915, 0.6312], ["O", 0.5012, 0.275, 0.8546], ["O", 0.1534, 0.8422, 0.6331], ["Ga", 0.3091, 0.6445, 0.7441], ["O", 0.3125, 0.7168, 0.782], ["O", 0.5993, 0.6284, 0.8542], ["O", 0.8255, 0.8083, 0.8759], ["N", 0.0069, 0.5215, 0.6331], ["O", 0.7247, 0.0907, 0.7355], ["O", 0.8368, 0.6511, 0.9649], ["O", 0.2914, 0.0219, 0.8519], ["B", 0.6707, 0.9405, 0.8196], ["Ga", 0.8128, 0.0397, 0.762], ["Ga", 0.5301, 0.9447, 0.9239], ["Ga", 0.9984, 0.804, 0.9456], ["B", 0.4438, 0.8329, 0.7946], ["Ga", 0.1818, 0.1661, 0.9435], ["O", 0.8399, 0.1638, 0.9649], ["Ga", 0.2359, 0.8535, 0.7903], ["Ga", 0.8133, 0.1486, 0.7], ["O", 0.4685, 0.8187, 0.731], ["O", 0.5341, 0.7236, 0.6792], ["Ga", 0.3737, 0.3859, 0.707], ["O", 0.7586, 0.2511, 0.8563], ["O", 0.4847, 0.514, 0.9645], ["N", 0.2051, 0.9374, 0.7569], ["O", 0.074, 0.3737, 0.8235], ["B", 0.7372, 0.6763, 0.863], ["Ga", 0.3625, 0.1535, 0.7554], ["N", 0.8082, 0.4554, 0.7363], ["Ga", 0.6973, 0.382, 0.8454], ["Ga", 0.9522, 0.6217, 0.8294], ["O", 0.736, 0.8388, 0.7499], ["N", 0.7259, 0.0186, 0.9119], ["Ga", 0.3468, 0.1826, 0.8281]]}, "definitions": "The barrier for holes is the channel's valence edge less the insulator's, and that for electrons is the insulator's conduction edge less the channel's. By our own rule, the glass's valence edge passes over one filled level for every 20 anions, which in oxides usually puts it 0.2 to 0.7 eV under the highest, and with nitrogen can put it further. Its conduction edge passes over up to as many empty levels that are spread over fewer than ten atoms.", "run_times": ["r²SCAN and HSE06 on the channel's crystal (8 atoms): 8 s on 16 vCPUs (Intel Xeon).", "melt, quench and vibrations of the glass with PET-MAD, 6 runs (130 atoms): 2,756 to 4,116 s each on 4 vCPUs (AMD EPYC).", "r²SCAN relaxation of the glass in the DFT code, 6 runs (130 atoms): 317 to 562 s each on 16 vCPUs (Intel Xeon).", "levels of the glass in the DFT code, once with HSE06 and twice with dielectric-dependent PBE0, 6 runs (130 atoms): 560 to 943 s each on 16 vCPUs (Intel Xeon).", "melt and quench of the insulator on the channel with PET-MAD, 10 runs (297 atoms): 691 to 2,737 s each on 16 vCPUs (AMD EPYC, Intel Xeon).", "r²SCAN relaxation of the stack in the DFT code, 10 runs (393 atoms): 170 to 499 s each on 16 vCPUs (Intel Xeon)."]}